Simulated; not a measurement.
{"fragment": "PF3", "formula": "PF3", "covered_by": "P*, 6 in the cell, or 6.2 a nm²", "face": "CsCl-type RuSi(110)", "about": "Part of a network of reactions for the thermal atomic layer deposition of RuSi on itself. The slab was cut from the crystal at rev-vdW-DF2's lattice (a = 2.931 Å), and is 6.3 Å thick, with its lowest 50% of atoms held and Ru and Si outermost. In rev-vdW-DF2 it had the lowest surface energy of 8 endings of 5 low-index faces that aren't polar, each in its smallest cell, at chemical potentials midway between those of the film's equilibria with its two neighbouring solids. In rev-vdW-DF2's tests of this slab with Cl, CO and an adatom, a finer k-mesh than the energies' moved an energy of adsorption by up to 0.03 eV (1.5%), a wider cell (where the site was the same) by 0.02 eV (1.1%), and more held layers by 0.04 eV (2.2%), where the percentages are of those energies' mean size. The film is taken to be this form of the crystal, though it may grow in another, or be amorphous.", "method": "Plane-wave PAW DFT in our DFT code. rev-vdW-DF2 made the structures and vibrations, from starts that learned potentials proposed, and r²SCAN+rVV10, optB88-vdW and RPBE are single points on those structures. optB88-vdW is close kin to rev-vdW-DF2, so their agreement shows little. RPBE has no dispersion, so it binds large fragments too weakly, to the slab and to each other. A star marks what is adsorbed. Energies are electronic, with no zero-point energy unless they say so. PET-MAD ran with D3 dispersion. The slab is Ru32Si32, with its lowest 32 atoms held, in a cell of 0.97 nm² by 25 Å, with a dipole correction. Its k-mesh is 2×2 shifted for structures and 3×3 for energies, which are extrapolated from a Gaussian smearing of 0.2 eV. Each energy had a search for lower electronic states. rev-vdW-DF2's also tested for a magnet, and the other methods have spin only where it found one. In a bond or a structure the slab's atoms are marked (s) and the layer's (l), and z is from the slab's highest atom under the layer alone. Atoms count as bonded within 1.22 times the sum of their covalent radii plus 0.1 Å, and hollows of different stacking aren't told apart. Wavenumbers are with the slab held still, so by the reduced mass the stretch of a bond to one of its atoms is too low, by up to about half where that atom is much the lighter. The layer is held still too, so the stretch of a heavy atom's bond to one of its light atoms can be several times too low. The layer serves as the surface. Its atoms stay near their places in the lowest arrangement found in which all touch the slab, and none of the slab's moves by over about 1.8 Å. Each energy is taken against that layer alone. Whatever the equation names is added to the whole layer. Whether such a layer would form, or last at a process's temperature, isn't tested here.", "the_layer_alone_in_rev-vdW-DF2": {"copies_by_their_bonds": {"P to 2 Ru and 1 Si": 6}, "contacts_of_bonding_length_between_copies": {"P–P": 3}}, "known_errors": ["Against 9 binding energies of H, O and small molecules on Ru, Rh and Ir, derived from measurements, the mean absolute error was 0.33 eV (29% of the mean size) in rev-vdW-DF2, 0.49 (43%) in r²SCAN+rVV10, 0.33 (29%) in optB88-vdW and 0.29 (25%) in RPBE. In rev-vdW-DF2, all of them were too strong. RPBE's error is mostly that of NH₃ and two alkanes, which it binds too weakly or not at all. In rev-vdW-DF2, 7 differences between them of over 0.2 eV (0.61 on average) were 25% off, and 100% had the right sign. So rev-vdW-DF2 missed our pass mark (0.2 eV and 25%, with differences under 50% off and 85% right in sign). Trends between faces are barely tested. No measured case had a halogen, a precursor or a large ligand, or was on Mo or a compound.", "That check is of clean faces. Among spectators only two values were checked, water's binding among O on Ru and CO's barrier to burning among O on Rh (with 0.44 of a layer, against the measured 0.5), and the mean absolute error was 0.18 eV (20% of the mean size) in rev-vdW-DF2, 0.33 (37%) in r²SCAN+rVV10, 0.18 (21%) in optB88-vdW and 0.27 (30%) in RPBE. These are too few for a pass.", "A lower arrangement may exist. A fragment that is no step's reactant has seldom had such a start.", "Of 161 random states and tops on covered faces, a search twice as long from another seed found one lower by over 0.1 eV for 29 (18%), by 1.12 eV at most, and only a higher one for 25. It found one for 1 of the 2 that had none.", "In 14 random cases with no spin in the narrower cells, VASP's r²SCAN+rVV10 gave the saddles' heights over their two ends within 0.008 eV of this program's on average (1.0% of their mean size), and 0.04 eV at worst."], "search": "The learned potential PET-MAD relaxed 112 starts, and then 64 changes to the lowest. Another learned potential relaxed the lowest again, with more starts. DFT relaxed 2 of the proposed structures.", "reaction": "PF3(g) → PF3*", "its_energy_eV": {"covered": {"rev-vdW-DF2": -0.78, "r²SCAN+rVV10": -1.04, "optB88-vdW": -0.79, "RPBE": -0.02, "range": "1.02 eV, 155% of their mean size (0.26 eV without RPBE)", "signs": "too near zero to tell"}, "clean": {"rev-vdW-DF2": -1.55, "r²SCAN+rVV10": -1.89, "optB88-vdW": -1.53, "RPBE": -0.98}}, "rise_from_the_clean_face_eV": {"rev-vdW-DF2": 0.77, "r²SCAN+rVV10": 0.84, "optB88-vdW": 0.74, "RPBE": 0.96, "range": "0.22 eV, 27% of their mean size (0.10 eV without RPBE)", "signs": "agree"}, "in_rev-vdW-DF2": {"bonded": "P to 1 P and 1 Ru", "bonded_on_the_clean_face": "P to 1 Ru", "bonds_to_the_slab_Å": {"P2–Ru(s)": [2.23], "P2–P(l)": [2.8]}, "own_bonds_Å": {"F1–P2": 1.58, "P2–F3": 1.58, "P2–F4": 1.58}, "bader_charge_e": -0.01, "bader_charges_e": {"F1": -0.81, "P2": 2.38, "F3": -0.8, "F4": -0.8}, "work_function_eV": {"the_layer_alone": 5.25, "with_it": 5.22}, "wavenumbers_cm-1": "47 72 84 195 200 212 341 369 491 797 808 829", "structure_Å": "F1 0.00 0.00 2.78; P2 1.46 0.48 2.40; F3 2.21 -0.50 3.39; F4 1.43 1.77 3.31; Ru(s) 2.13 0.61 0.28; P(l) 4.02 1.46 1.81"}, "run_times": ["a search for a fragment's layers with the learned potential PET-MAD (84 atoms): 1,433 s on 16 vCPUs (AMD EPYC).", "anneals by molecular dynamics, and relaxations with a learned potential, and not DFT (70 atoms): 105 s on one shared H100.", "relaxations with a learned potential, and not DFT, 2 runs (70 to 74 atoms): 1 to 10 s each on one shared H100.", "rev-vdW-DF2 relaxation of a slab in our DFT code, 7 runs (70 to 74 atoms): 41 to 109 s each on 16 vCPUs (AMD EPYC, Intel Xeon).", "rev-vdW-DF2 single point on a slab in our DFT code, with a search for lower electronic states, 4 runs (70 to 74 atoms): 13 to 562 s each on 16 vCPUs (AMD EPYC, Intel Xeon).", "a search for a fragment's poses with the learned potential PET-MAD (74 atoms): 570 s on 16 vCPUs (Intel Xeon).", "r²SCAN+rVV10 single point on a slab in our DFT code, with a search for lower electronic states, 2 runs (70 to 74 atoms): 150 to 259 s each on 16 vCPUs (AMD EPYC, Intel Xeon).", "optB88-vdW single point on a slab in our DFT code, with a search for lower electronic states, 2 runs (70 to 74 atoms): 33 to 55 s each on 16 vCPUs (Intel Xeon).", "RPBE single point on a slab in our DFT code, with a search for lower electronic states, 2 runs (70 to 74 atoms): 25 to 27 s each on 16 vCPUs (AMD EPYC, Intel Xeon).", "rev-vdW-DF2 force constants of an adsorbate by finite differences in our DFT code (74 atoms): 199 s on 16 vCPUs (AMD EPYC)."]}